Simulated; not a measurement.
{"formula": "NaCoAsO4", "space_group": "R-3", "property": "effective masses", "method": {"name": "r²SCAN+U without spin–orbit coupling or phonons, as the bare bands' conductivity masses, averaged over each edge's carriers at 300 K", "program": "The DFT code and BoltzTraP2 26.3.1"}, "notes": ["A carrier's mass is the harmonic mean over directions.", "The distance to the next band is the least at one k-point, among the states within 0.1 eV of the edge.", "A density-of-states mass is that of one band with both spins which would hold as many carriers.", "The moments are held in their order, which a real crystal may have lost at 300 K. Another order, even of nearly the same energy, can halve or double a heavy mass.", "Values are capped at 50 mₑ. A heavier mass is only rough, and the interpolation's noise can make it far too light.", "These masses can depend strongly on the U, and with the same U two codes differed by a quarter in one of our tests. Real carriers in such a crystal may hop as small polarons, which are left out.", "Coordinates of k are in the reciprocal axes of the conventional cell.", "The remaining notes are on the crystal's structure and ground state.", "In our tests on oxides, the gap in r²SCAN with a U missed measured ones by 0.5 eV on average, and was about as often too wide as too narrow.", "r²SCAN+U can choose the wrong magnetic order, or give one to a crystal that really has none."], "caution": "Some of these results are doubtful; see the notes after them.", "structure": {"cell": {"a": 5.012, "c": 26.42}, "sites": [["Na", "6c", 0, 0, 0.2131], ["Co", "6c", 0, 0, 0.3371], ["As", "6c", 0, 0, 0.067], ["O", "6c", 0, 0, 0.1295], ["O", "18f", -0.0032, 0.3461, 0.3796]], "relaxed_in": "r²SCAN+U (U = 2.3 eV on Co)", "starting_structure": "a calculated one from the Open Quantum Materials Database"}, "values": {"electron_mass_mₑ": 0.45, "electron_masses_by_direction_mₑ": {"in the ab plane": 0.41, "along c": 0.56}, "electron_density_of_states_mass_mₑ": 0.28, "effective_density_of_conduction_states_at_300_K_per_cm3": 3.8e+18, "conduction_bottom_at": "Γ", "distance_to_the_next_conduction_band_of_its_spin_eV": 1.68, "distance_to_the_conduction_bottom_of_the_other_spin_eV": 0.19, "hole_mass_mₑ": 15, "hole_masses_by_direction_mₑ": {"in the ab plane": 10, "along c": "over 50"}, "hole_density_of_states_mass_mₑ": 14, "effective_density_of_valence_states_at_300_K_per_cm3": 1.4e+21, "valence_top_at": "near k = (0.33, 0.29, 1.17)", "distance_to_the_next_valence_band_of_its_spin_eV": 0.29, "distance_to_the_valence_top_of_the_other_spin_eV": 0.26}, "ground_state": {"method": "r²SCAN+U", "program": "dft", "energy_above_hull_meV_per_atom": 0, "magnetic_order": "ferromagnetic", "kind_of_order_is_decided_in_this_method": false}, "notes_on_the_results": {"notes": ["Holes, whose edge lies at a point near k = (0.33, 0.29, 1.17): 10.2 mₑ in the ab plane and 30000 along c, with a harmonic mean of 15.3. Their density-of-states mass, that of one band with both spins which would hold as many carriers as all their valleys do, is 14.4 mₑ. At the edge's own wavevector, the next band of its spin lies 0.52 eV lower. Among the states within 0.1 eV of the edge, that vertical distance falls to about 0.29 eV. The other spin's edge lies about 0.26 eV lower.", "The remaining notes are on the crystal's structure and ground state.", "The magnetic order is undecided, since the lowest states are too close to rank with confidence.", "The gap depends on the order: in r²SCAN+U and on the same k-points, another state, with opposed spins and no net moment, has a gap that is 0.16 eV wider."], "on_the_method": {"known_error": "We have no test on magnets or on bands as narrow as its holes', whose masses depend strongly on the functional and the U, and whose real carriers often hop as small polarons."}}, "run_times": {"this_property": ["r²SCAN+U single point with band energies, 7 runs (14 atoms, 256 k-points, spin-polarised): from 8 s (bands at 1 k-point) to 48 s (bands at 320 k-points) on 16 vCPUs (Intel Xeon), summing to 2.6 min.", "BoltzTraP2, band interpolation and Boltzmann transport (14 atoms, 6 bands, 345 irreducible k-points): 16 s on 4 vCPUs (AMD EPYC).", "Together these used 43 vCPU-minutes."]}}